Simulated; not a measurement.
{"formula": "SmScO3", "space_group": "Pnma", "property": "the elastic constants, and the bulk, shear and Young's moduli", "method": {"name": "small strains, starting from the crystal as relaxed in PBEsol", "program": "our DFT code", "run_in": "PBEsol", "as_run": ["Our DFT code strained the relaxed crystal, in PBEsol."], "in_general": "The cell is strained slightly along each independent direction, its atoms are relaxed, and the elastic constants are read from the stresses, in the ground state's own method and magnetic order. The moduli are Hill's means for a dense polycrystal at 0 K. They say how a perfect crystal gives at first, and nothing of when it yields or breaks. Our DFT code, VASP or ABINIT gives the forces and stresses, and our own scripts fit the constants to them. Outside our DFT code they also relax the atoms, and they correct VASP's stress for its cutoff.", "caveats": ["Our PAW files hold the 4f electrons of Sm in the core, as those of a trivalent ion, so its 4f moments and levels are left out unless a method treats that shell by name."]}, "notes": ["Our DFT code strained the relaxed crystal, in PBEsol."], "values": {"bulk_modulus_in_GPa": 176, "shear_modulus_in_GPa": 86, "Young's_modulus_in_GPa": 222}, "structure": {"cell": {"a": 5.745, "b": 7.923, "c": 5.483}, "sites": [["Sm", "4c", 0.0607, 0.25, 0.4819], ["Sc", "4a", 0, 0, 0], ["O", "4c", 0.4538, 0.25, 0.6174], ["O", "8d", 0.1976, 0.5618, 0.6958]], "relaxed_in": "PBEsol", "starting_structure": "a measured one from the Crystallography Open Database"}, "notes_on_the_results": {"notes": ["Elastic constants in GPa (atoms relaxed under strains of about 1%, x along a and y in the plane of a and b): C₁₁ = 310, C₁₂ = 121, C₁₃ = 134, C₂₂ = 251, C₂₃ = 115, C₃₃ = 291, C₄₄ = 84.4, C₅₅ = 84.3, C₆₆ = 105.", "A polycrystal, by Hill's mean: bulk modulus 176 GPa, shear modulus 86.3 GPa, Young's modulus 222 GPa, Poisson's ratio 0.29."]}, "run_times": {"this_calculation": ["Our DFT code, PBEsol relaxation in a fixed cell for the elastic constants, 6 runs (20 atoms, 72 k-points): from 10 s to 33 s (both of those: 5 steps) on 16 vCPUs, summing to 2.0 min.", "Our DFT code, PBEsol relaxation in a fixed cell for the elastic constants (20 atoms, 72 k-points, 3 steps): 15 s on 4 vCPUs (AMD EPYC).", "Together these used 33 vCPU-minutes."]}}